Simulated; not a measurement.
{"title": "A matched pair for the selective deposition of Mo: Mo(PhEt)₂, with hexyne as the inhibitor, on W(110) and on Si₃N₄", "precursor": "Mo(PhEt)₂ [bis(ethylbenzene)molybdenum]", "inhibitor": "hexyne [3-hexyne]", "co-reactant": "H₂ [hydrogen]", "series": ["Selective deposition: each precursor, after hexyne [3-hexyne], on two surfaces. The first is bare W(110), and the second is amorphous Si₃N₄ with 4.3 NH₂ and 4.3 NH per nm²", "Selective deposition: Mo(PhEt)₂ [bis(ethylbenzene)molybdenum], after each inhibitor, on two surfaces. The first is bare W(110), and the second is amorphous Si₃N₄ with 4.3 NH₂ and 4.3 NH per nm²"], "method": "Plane-wave PAW DFT, on periodic slabs. Learned potentials quenched any glass and proposed the poses and paths, and r²SCAN+rVV10 refined the lowest, so it gives the structures, bond lengths and charges. The other functionals' energies are single points on those structures, with hybrids only where the slab has a gap. A lower pose or path may exist, and only a few sorts of first reaction were searched. On a layer those were up to three sorts at what is left of the surface, and one attack on the inhibitor.", "known_errors": "Such calculations failed our test of whether they predict a measured selectivity. A kinetic rule, which we fixed beforehand, turned their energies into a call of growth on one surface, on the other, or with no selectivity. It was right for 22 of 50 published cases (44%), where always saying “no selectivity” is right for 25. Of the 25 selective cases it got 6 and had 3 backwards, and it called 9 of the other 25 selective. Where all the functionals agreed it was right for 19 of 38. On 24 further cases it got 11, as does that same guess. This tests the slabs, the energies and that rule together, and says nothing of any one energy's accuracy. The simpler comparisons of rates that are given here weren't tested themselves, and neither they nor the methods' agreement should be read as a forecast of whether or where a film grows. Each surface is one small, ideal patch, which is taken to stay as it is. A rate is that of the most reactive site that was found, however scarce, so a face with few such sites can seem as reactive as one with many. Steps, grain boundaries, dirt, later reactions, the precursor's decomposition in the gas and the growth of nuclei are left out, so a ratio of first steps' rates isn't a film's selectivity. This method's transition states missed our check against measurements: r²SCAN+rVV10 put 18 of 19, mostly of small molecules on silicon and metals, lower against the gas than experiments do, and was off by 0.38 eV on average (76% of their mean size, or 3.7 decades in a rate at 250 °C), and rev-vdW-DF2 by 0.30 eV (59%). A second check judged r²SCAN+rVV10's mean errors by pass marks that we fixed beforehand. Its measurements are mostly of small molecules, and its desorptions mostly of weakly bound ones, near 200 K. The 55 free-energy barriers to desorption from metals were 22% off, mostly too high, which passes, but is no better than guessing one value for all (rev-vdW-DF2 was 30% off, mostly too low, and misses). Without Au and Ag r²SCAN+rVV10's error is 32%, which would miss. The 31 on bare oxides and graphite were 18% off, which passes (rev-vdW-DF2 was 29% off, and misses). The 20 prefactors of desorption were 1.5 decades off, mostly too high, which only just passes, but is no better than guessing one value for all. The 16 free-energy barriers to a first reaction on metals were 26% off, mostly too low, which misses (rev-vdW-DF2 was 26% off, mostly too low, and misses). The 14 free-energy barriers to a layer's decomposition on metals were 51% off, mostly too high, which misses, and is no better than guessing one value for all (rev-vdW-DF2 was 50% off, and misses). The worst was four times too high, in a perfect layer that left its fragments no free site, and 3 more layers gave no value. The 10 chances that a precursor reacts at a collision were 4.2 decades off, too high in 8, which misses, and is no better than guessing one value for all (rev-vdW-DF2 was 4.0 decades off, too high in 8, and misses). About half of those references are our estimates from the dose that saturates a face, whereas the calculation is for its best site. The 12 chances that H₂ or CH₄ reacts at a collision with a metal were 1.6 decades off, too high in 12, which passes (rev-vdW-DF2 was 1.0 decades off, too high in 10, and passes). The 43 full layers' densities were 27% off, which misses. On metals the outcome was right for 42 of 43 molecules that react on heating, and 18 of 27 that leave whole, which misses. Another 5 of its slowest cases hadn't ended. No rate was checked for a precursor of Mo, Ru or Hf, on a native oxide, or for any precursor on a layer. The Si₃N₄ slab isn't in its lowest form. The values here count from the slab as it was prepared, unless they say otherwise.", "definitions": "Energies are electronic ones, in eV, with no zero-point term. A binding energy, a top and a reaction energy count from the surface and the molecule apart, and are negative where they lie lower. A reaction's top is its highest saddle, or what stands in for one, and its products may lie higher still. Its barrier is that top above the whole molecule's bound state, as it's given. No barrier was searched between that state and the gas or a path's start, so the desorption barrier is taken as the binding's size. A reaction's values are those of the site where its path was followed, and its product may lie lower at another. A table of the fastest reaction's rates takes each method's own fastest at each temperature. But on a layer each reaction's way in from the gas was followed too, and gives the top where it's the harder step. A layer's loss counts from the intact layer, with any co-reactant apart. It's that of one of the better-held molecules, so a weaker one may go sooner, and the last ones later. A method that has no value for it is given r²SCAN+rVV10's in the fates. Those and the uptakes are a freshly dosed layer's, before any co-reactant. A star marks what is bound to the surface, and ·H a molecule or ligand that has taken up a hydrogen.", "rates": {"about": "Rates are by transition-state theory, from each named method's energies on r²SCAN+rVV10's structures, with a value for each temperature. The spread is the range of the methods' logarithms. rev-vdW-DF2 and optB88-vdW are close kin, so their agreement shows little. Gases are ideal, with their translation, rigid rotation, symmetry number and spin. Calculated vibrations are r²SCAN+rVV10's harmonic ones, of the whole molecule and of the surface's light atoms that it engages. A small imaginary one counts as real, and any under 50 cm⁻¹ is raised to that. Estimated vibrations come from a rule of ours, which turns a gas's rigid motions into soft vibrations and is fitted to calculated ones, so their prefactors are only typical ones. On 919 calculated states, most of them outside that fit, it misses the free energy's thermal part by 12% on average (about 13-fold in a rate at 280 °C), and by far more with bulky ligands, so it's shifted to match a like calculated state where there is one. For a bulky precursor that is bonded or reacting on an insulator's layer, that shift instead comes from fits of ours to how tightly its structure is held, made on about 4,000 calculated states. With each face left out in turn, they miss those states' thermal part by 5% on average (about threefold in a rate at 250 °C). They're less sure in the most crowded states, and at a top that is no saddle. On a conductor's layer the same fits are used, and are less sure, since they were made on insulators. They're corrected there by half of their mean miss on the clean face, for that precursor or else for others. Every site is taken to cover 0.2 nm², to match the calculated one, to ignore its neighbours and to trap each molecule that strikes it while it's empty. Desorption follows from that by detailed balance. “At once” marks a constant over kT/h, about 10¹³ s⁻¹, where this theory fails and no spread is given. A reaction's rate is how fast an unreacted site is converted for good, if that were its only reaction. A product can fall back until its by-product leaves, or until a further step uses it up, which is assumed to take a second. Only the time that a site spends unreacted is counted, so a rate can exceed that step's. A layer's group that leaves as a molecule counts as lost only once it's in the gas. An H atom that splits off an arriving molecule on a metal is assumed not to return. The rate includes the wait for a molecule, so it can't exceed the collisions, and methods that all reach that limit may still differ on the barrier. Tunnelling, other conformers and a weakly bound molecule's free gliding are left out, so the spread isn't the whole error. These are single steps on an ideal face, and not rates of growth.", "celsius": [150, 250, 350], "pressures_Pa": {"precursor": 10, "inhibitor": 100, "co-reactant": 100}}, "surfaces": {"W(110)": {"is": "bare W(110)", "work_function_eV": {"r²SCAN+rVV10": 4.99}}, "Si₃N₄": {"is": "amorphous Si₃N₄ with 4.3 NH₂ and 4.3 NH per nm²", "note": "This is one patch of 1.2 nm² of one glass, whose sites differ from each other and from other patches'. Its top has tetrahedra that share an edge, which may be unusually reactive.", "slab's_band_edges_from_the_vacuum_eV": {"r²SCAN+rVV10": {"highest_filled": -4.53, "lowest_empty": -0.76}, "HSE06-D3(BJ)": {"highest_filled": -5.15, "lowest_empty": -0.75}}}}, "precursor_on_the_clean_surfaces": {"W(110)": {"cell": "1.13 nm², 64 atoms before the gas, 3×3 k-points and 510 eV", "doubts": ["Some of these results are doubtful; see the notes after them."], "whole_molecule": {"held_by": "4 bonds between its Mo and the face's W and 9 bonds between its C and the face's W", "shortest_distances_Å": {"its Mo to the face's W": 2.65, "its C to the face's W": 2.22}, "its_most_stretched_bond": "Mo–C, by 135%", "bader_charge_of_the_bound_molecule_e": -1.42, "binding_energy_eV": {"r²SCAN+rVV10": -4.71, "rev-vdW-DF2": -4.07, "optB88-vdW": -3.85, "spread": "0.86 eV (18%)"}, "vibrations": "calculated", "desorption": {"log10_rate_constant_per_second": {"r²SCAN+rVV10": [-39.1, -28.1, -20.8], "rev-vdW-DF2": [-31.5, -22.0, -15.6], "optB88-vdW": [-28.8, -19.8, -13.8], "spread": [10.3, 8.3, 7.0]}}}, "fastest_reaction_by_r²SCAN+rVV10_at_250_C": {"equation": "Mo(PhEt)₂ → C₁₆H₁₉Mo* + H*, by C–H scission", "doubts": ["Its top is the highest structure on the lowest way through all that DFT's search calculated, and may be no true saddle.", "Some of these results are doubtful; see the notes after them."], "sort": "scission of one of its C–H bonds", "lengths_at_its_top_Å": {"C–H, parting": 1.53}, "bader_charge_of_the_gas's_atoms_at_its_end_e": -2.12, "reaction_energy_eV": {"r²SCAN+rVV10": -5.21, "rev-vdW-DF2": -4.49, "optB88-vdW": -4.25, "spread": "0.96 eV (18%)"}, "vibrations": "calculated", "notes_on_the_results": {"doubts": ["An approximate top stands in for its transition state, so its rate is rough.", "On its path the molecule comes near its periodic image, so the values include that contact.", "Its reaction energy is that of a lower form of the product, to which no way was calculated."]}}, "notes_on_the_results": {"doubts": ["The bound molecule comes within 1.8 Å of its periodic image, so its energy includes that contact.", "The bound molecule has a bond far longer than in the gas (Mo–C, by 135%), so it's only loosely called whole. Its binding, and the barriers that count from it, are those of a molecule that has already opened or partly come apart."]}}}, "inhibitor_on_the_clean_surfaces": {"W(110)": {"cell": "1.13 nm², 64 atoms before the gas, 3×3 k-points and 510 eV", "whole_molecule": {"held_by": "6 bonds between its C and the face's W", "shortest_distances_Å": {"its C to the face's W": 2.14}, "its_most_stretched_bond": "C–C, by 18%", "bader_charge_of_the_bound_molecule_e": -1.23, "binding_energy_eV": {"r²SCAN+rVV10": -5.03, "rev-vdW-DF2": -4.49, "optB88-vdW": -4.3, "spread": "0.73 eV (15%)"}, "vibrations": "calculated", "desorption": {"log10_prefactor_per_second_at_250_C": 19.1, "log10_rate_constant_per_second": {"r²SCAN+rVV10": [-40.7, -29.2, -21.5], "rev-vdW-DF2": [-34.2, -24.0, -17.1], "optB88-vdW": [-31.9, -22.2, -15.6], "spread": [8.8, 7.0, 5.9]}}}, "fastest_reaction_by_r²SCAN+rVV10_at_250_C": {"equation": "hexyne → C₆H₉* + H*, by C–H scission", "doubts": ["Some of these results are doubtful; see the notes after them."], "sort": "scission of one of its C–H bonds", "lengths_at_its_top_Å": {"C–H, parting": 1.64}, "bader_charge_of_the_gas's_atoms_at_its_end_e": -1.89, "barrier_eV": {"r²SCAN+rVV10": 0.53, "rev-vdW-DF2": 0.49, "optB88-vdW": 0.55, "spread": "0.06 eV (11%)"}, "top_eV": {"r²SCAN+rVV10": -4.5, "rev-vdW-DF2": -3.99, "optB88-vdW": -3.75, "spread": "0.75 eV (17%)"}, "reaction_energy_eV": {"r²SCAN+rVV10": -5.15, "rev-vdW-DF2": -4.57, "optB88-vdW": -4.35, "spread": "0.80 eV (16%)"}, "vibrations": "calculated", "notes_on_the_results": {"doubts": ["By r²SCAN+rVV10 at 250 °C its H could return within a second, so its rate holds only if that H is carried off.", "Its reaction energy is that of a lower form of the product, to which no way was calculated."]}}, "log10_rate_of_the_fastest_reaction_per_site_per_second": {"r²SCAN+rVV10": [5.5, 5.4, 5.4], "rev-vdW-DF2": [5.5, 5.4, 5.4], "optB88-vdW": [5.5, 5.4, 5.4], "spread": [0.0, 0.0, 0.0]}}, "Si₃N₄": {"cell": "1.16 nm², 105 atoms before the gas, 1×1 k-points and 510 eV", "whole_molecule": {"held_by": "no bond or hydrogen bond, going by distances", "shortest_distances_Å": {"its C to the face's H": 2.4}, "bader_charge_of_the_bound_molecule_e": 0.0, "binding_energy_eV": {"r²SCAN+rVV10": -0.74, "rev-vdW-DF2": -0.69, "optB88-vdW": -0.89, "HSE06-D3(BJ)": -0.83, "ωB97M-V": -0.82, "spread": "0.20 eV (27%)"}, "vibrations": "calculated", "desorption": {"log10_prefactor_per_second_at_250_C": 16.9, "log10_rate_constant_per_second": {"r²SCAN+rVV10": [9.3, 10.7, 11.7], "rev-vdW-DF2": [9.9, 11.2, 12.1], "optB88-vdW": [7.5, 9.3], "HSE06-D3(BJ)": [8.3, 9.9, 11.0], "ωB97M-V": [8.4, 10.0, 11.1]}}}, "fastest_reaction_by_r²SCAN+rVV10_at_250_C": {"equation": "N–H* + hexyne → N–(hexyne·H)*", "doubts": ["Some of these results are doubtful; see the notes after them."], "sort": "addition of the face's N–H across its C≡C bond", "lengths_at_its_top_Å": {"N–H, parting": 1.05, "H–C, forming": 1.93, "C–N, forming": 1.87}, "bader_charge_of_the_gas's_atoms_at_its_end_e": 0.39, "barrier_eV": {"r²SCAN+rVV10": 1.89, "rev-vdW-DF2": 1.79, "optB88-vdW": 1.88, "HSE06-D3(BJ)": 1.98, "ωB97M-V": 2.16, "spread": "0.37 eV (20%)"}, "top_eV": {"r²SCAN+rVV10": 1.15, "rev-vdW-DF2": 1.1, "optB88-vdW": 0.99, "HSE06-D3(BJ)": 1.15, "ωB97M-V": 1.34, "spread": "0.35 eV (30%)"}, "reaction_energy_eV": {"r²SCAN+rVV10": -1.73, "rev-vdW-DF2": -1.67, "optB88-vdW": -1.76, "HSE06-D3(BJ)": -1.84, "ωB97M-V": -1.67, "spread": "0.17 eV (10%)"}, "vibrations": "calculated", "notes_on_the_results": {"doubts": ["Its reaction energy is that of a lower form of the product, to which no way was calculated."]}}, "log10_rate_of_the_fastest_reaction_per_site_per_second": {"r²SCAN+rVV10": [-15.0, -12.3, -10.4], "rev-vdW-DF2": [-14.4, -11.8, -10.0], "optB88-vdW": [-13.1, -10.7, -9.0], "HSE06-D3(BJ)": [-15.0, -12.3, -10.4], "ωB97M-V": [-17.3, -11.8]}, "other_reactions": [{"equation": "hexyne → C₆H₁₀*, with new covalent bonds", "doubts": ["Some of these results are doubtful; see the notes after them."], "r²SCAN+rVV10": {"top_eV": 1.26, "reaction_energy_eV": -1.77}, "notes_on_the_results": {"doubts": ["Bonds changed as its surface was relaxed, so that may differ from its description.", "Its reaction energy is that of a lower form of the product, to which no way was calculated."]}}]}}, "inhibitor_layers": {"W(110)": {"form": "a layer of C₆H₉ from hexyne, held by C–W bonds (hexyne → C₆H₉* + ½ H₂)", "molecules_in_the_cell": 5, "molecules_per_nm2": 3.4, "height_Å": 4.8, "bonds_to_the_face": {"C–W": {"for_each_molecule": 7.0, "mean_Å": 2.26}}, "share_of_the_face_hidden_from_above": 0.96, "widest_opening_from_above_Å": 1.0, "widest_opening_with_one_missing_Å": 3.5, "energy_of_adding_the_first_eV": {"r²SCAN+rVV10": -4.07, "rev-vdW-DF2": -3.72, "optB88-vdW": -3.58, "spread": "0.49 eV (12%)"}, "loss_by_H₂": {"equation": "C₆H₉* + H₂ → hexyne + H*", "doubts": ["Some of these results are doubtful; see the notes after them."], "top_eV": {"rev-vdW-DF2": 0.49, "optB88-vdW": 0.47}, "note": "In r²SCAN+rVV10 its top is crossed far faster than this, and the rate is set by the escape of what leaves.", "reaction_energy_with_the_by_product_adsorbed_eV": {"rev-vdW-DF2": -1.12, "optB88-vdW": -1.06}, "reaction_energy_with_the_by_product_in_the_gas_eV": {"r²SCAN+rVV10": 2.86, "rev-vdW-DF2": 2.62, "optB88-vdW": 2.58, "spread": "0.28 eV (10%)"}, "vibrations": "calculated", "log10_rate_per_molecule_per_second": {"rev-vdW-DF2": [-26.2, -17.3, -11.8], "optB88-vdW": [-24.6, -11.3]}, "notes_on_the_results": {"doubts": ["Its path passes through a minimum at -1.36 eV in r²SCAN+rVV10, and its rate includes the wait there, with another state's vibrations standing in for that minimum's.", "A stretch of its way has no located saddle, and a higher one may lie there.", "Its saddle is very loose, or another motion's.", "The layer is crowded, in that its weakest molecule gains 1.1 eV less than a lone one in r²SCAN+rVV10. Any one molecule's loss can relieve that, so a fast loss may only thin the layer."]}}}, "Si₃N₄": {"no_layer": "No layer was built, since by r²SCAN+rVV10 the whole molecule leaves within a second even at 100 °C, and no reaction that was found would leave a lasting product within an hour at 1 kPa and up to 400 °C."}}, "precursor_on_a_full_layer": {"W(110)": {"cell": "1.48 nm², with 159 atoms in the slab and its layer, 2×2 k-points and a cutoff of 510 eV", "not_searched": ["No attack on the inhibitor was searched, since none of the usual sorts suits it and this precursor."], "whole_molecule": {"held_by": "no bond or hydrogen bond, going by distances", "shortest_distances_Å": {"its H to an inhibitor's H": 2.04}, "height_of_its_Mo_above_the_undisturbed_layer's_highest_heavy_atom_Å": 3.4, "bader_charge_of_the_bound_molecule_e": 0.17, "binding_energy_eV": {"r²SCAN+rVV10": -0.85, "rev-vdW-DF2": -0.76, "optB88-vdW": -1.08, "spread": "0.32 eV (38%)"}, "vibrations": "estimated", "desorption": {"log10_prefactor_per_second_at_250_C": 18.4, "log10_rate_constant_per_second": {"r²SCAN+rVV10": [9.7, 11.4, 12.5], "rev-vdW-DF2": [10.8, 12.3, "at once"], "optB88-vdW": [6.9, 9.2, 10.6], "spread": [3.9, 3.1, null]}}}, "fastest_reaction_by_r²SCAN+rVV10_at_250_C": {"equation": "Mo(PhEt)₂ → C₁₆H₁₉Mo* + H*, by C–H scission", "doubts": ["Some of these results are doubtful; see the notes after them."], "sort": "scission of one of its C–H bonds", "lengths_at_its_top_Å": {"C–H, parting": 1.68}, "barrier_eV": {"r²SCAN+rVV10": 2.05, "rev-vdW-DF2": 2.11, "optB88-vdW": 2.21, "spread": "0.16 eV (8%)"}, "top_eV": {"rev-vdW-DF2": 1.35, "optB88-vdW": 1.13}, "reaction_energy_eV": {"r²SCAN+rVV10": 0.56, "rev-vdW-DF2": 0.82, "optB88-vdW": 0.58, "spread": "0.26 eV (46%)"}, "vibrations": "estimated", "log10_prefactor_per_second_at_250_C": 12.0, "notes_on_the_results": {"doubts": ["By r²SCAN+rVV10 at 250 °C its H could return within a second, so its rate holds only if that H is carried off."]}}, "log10_rate_of_the_fastest_reaction_per_site_per_second": {"r²SCAN+rVV10": [-15.3, -12.9, -11.2], "rev-vdW-DF2": [-17.1, -14.3, -12.4], "optB88-vdW": [-14.4, -12.2, -10.6], "spread": [2.7, 2.1, 1.8]}}}, "precursor_on_a_layer_with_one_molecule_missing": {"W(110)": {"cell": "1.48 nm², with 144 atoms in the slab and its layer, 2×2 k-points and a cutoff of 510 eV", "not_searched": ["No attack on the inhibitor was searched, since none of the usual sorts suits it and this precursor."], "whole_molecule": {"held_by": "no bond or hydrogen bond, going by distances", "shortest_distances_Å": {"its H to an inhibitor's H": 2.04}, "height_of_its_Mo_above_the_undisturbed_layer's_highest_heavy_atom_Å": 2.1, "bader_charge_of_the_bound_molecule_e": 0.22, "binding_energy_eV": {"r²SCAN+rVV10": -1.06, "rev-vdW-DF2": -0.93, "optB88-vdW": -1.28, "spread": "0.35 eV (33%)"}, "vibrations": "estimated", "desorption": {"log10_prefactor_per_second_at_250_C": 18.4, "log10_rate_constant_per_second": {"r²SCAN+rVV10": [7.1, 9.3, 10.8], "rev-vdW-DF2": [8.7, 10.6, 11.8], "optB88-vdW": [4.5, 7.2, 9.0], "spread": [4.2, 3.4, 2.8]}}}, "fastest_reaction_by_r²SCAN+rVV10_at_250_C": {"equation": "Mo(PhEt)₂ → C₁₆H₁₉Mo* + H*, by C–H scission", "doubts": ["Some of these results are doubtful; see the notes after them."], "sort": "scission of one of its C–H bonds", "lengths_at_its_top_Å": {"C–H, parting": 1.5}, "barrier_eV": {"r²SCAN+rVV10": 0.86, "optB88-vdW": 1.07}, "top_eV": {"r²SCAN+rVV10": -0.2, "rev-vdW-DF2": -0.01, "optB88-vdW": -0.21, "spread": "0.20 eV (100%)"}, "reaction_energy_eV": {"r²SCAN+rVV10": -1.28, "rev-vdW-DF2": -1.0, "optB88-vdW": -1.15, "spread": "0.28 eV (22%)"}, "vibrations": "estimated", "log10_prefactor_per_second_at_250_C": 12.8, "notes_on_the_results": {"doubts": ["By r²SCAN+rVV10 at 250 °C its H could return within a second, so its rate holds only if that H is carried off."]}}, "log10_rate_of_the_fastest_reaction_per_site_per_second": {"r²SCAN+rVV10": [2.3, 1.5, 1.0], "rev-vdW-DF2": [0.1, -0.3, -0.5], "optB88-vdW": [2.3, 1.6, 1.1], "spread": [2.2, 1.9, 1.6]}}}}